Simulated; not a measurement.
{"formula": "TlCuS2", "space_group": "I-42d", "property": "phonon spectrum", "method": {"name": "harmonic phonons by finite displacements in r²SCAN", "program": "The DFT code for the forces and phonopy 4.13 for the interpolation, with our own scripts for the force constants and sums", "known_error": "In our tests on crystals that r²SCAN makes metals without moments, the entropy at 298 K was typically 2% from the measured one and at worst 13% too low (13 crystals), the highest optical frequency at Γ, without any longitudinal shift, typically 4% and at worst 14% (14), and the zone's boundary wasn't tested."}, "notes": ["The force constants are from frozen waves at 4 distinct wavevectors, on a superlattice that is at least 11 Å across.", "The electrons are smeared by 0.15 eV, which weakens any anomaly that comes from the Fermi surface.", "The sums over the modes are given whether or not the crystal survives to each temperature, and leave out anharmonicity, thermal expansion and the electrons' part.", "The k-points can move a metal's low modes far: in our tests a denser mesh raised one by half in one metal, and made a large imaginary one real in another.", "An instability that the Fermi surface causes between the calculated wavevectors could be missed, as could a weak one to a uniform strain.", "The Debye temperature is that of a Debye spectrum with the same mean frequency, and can lie far from the usual one, which rests on the sound waves.", "The dispersion's lines are in the reciprocal axes of the conventional cell, and run from Γ up to the wave that doubles the primitive cell. A point with * is interpolated, which is least sure for the lowest branches, and can make a real mode imaginary.", "Wavevectors q are in the reciprocal axes of the conventional cell.", "The vibrations are calculated without spin–orbit coupling, which can shift them with such heavy atoms.", "The remaining notes are on the crystal's structure and ground state.", "r²SCAN puts Cu's and Ag's filled d levels too high, so such a compound's gap is typically 0.6 to 1.1 eV too narrow, and can close."], "caution": "Some of these results are doubtful; see the notes after them.", "structure": {"cell": {"a": 5.626, "c": 11.261}, "sites": [["Tl", "4a", 0, 0, 0], ["Cu", "4b", 0, 0, 0.5], ["S", "8d", 0.2966, 0.25, 0.125]], "relaxed_in": "r²SCAN", "starting_structure": "a measured one from the Crystallography Open Database"}, "values": {"has_imaginary_modes": false, "highest_frequency_cm-1": 297, "optical_frequencies_at_gamma_cm-1": [55, 55, 67, 70, 79, 79, 130, 130, 140, 203, 216, 216, 252, 253, 260, 260, 273, 273, 284, 285, 290], "frequencies_at_zone_boundary_cm-1": {"q = (1/2, 1/2, 0)": [36, 36, 43, 43, 55, 55, 76, 76, 116, 116, 132, 132, 233, 233, 242, 242, 245, 245, 252, 252, 279, 279, 293, 293], "q = (0, 0, 1)": [38, 38, 51, 51, 57, 57, 70, 70, 107, 107, 137, 137, 237, 237, 242, 242, 254, 254, 264, 264, 270, 270, 288, 288], "q = (1/2, 0, 1/2)": [39, 47, 50, 59, 59, 65, 76, 78, 102, 120, 127, 133, 223, 235, 239, 239, 245, 258, 260, 274, 282, 286, 287, 295]}, "dispersion_cm-1": {"(ζ, 0, 0)": {"ζ = 0": [0, 0, 0, 55, 55, 67, 70, 79, 79, 130, 130, 140, 203, 216, 216, 252, 253, 260, 260, 273, 273, 284, 285, 290], "ζ = 1/4*": [28, 34, 49, 52, 59, 66, 68, 79, 80, 129, 129, 138, 215, 216, 226, 242, 254, 257, 265, 272, 277, 288, 289, 291], "ζ = 1/2*": [37, 46, 51, 54, 66, 70, 72, 76, 98, 122, 126, 134, 225, 231, 238, 242, 247, 251, 267, 275, 280, 283, 291, 295], "ζ = 3/4*": [42, 47, 48, 55, 58, 62, 71, 73, 111, 111, 131, 135, 231, 237, 239, 248, 249, 258, 259, 269, 274, 277, 290, 291], "ζ = 1": [38, 38, 51, 51, 57, 57, 70, 70, 107, 107, 137, 137, 237, 237, 242, 242, 254, 254, 264, 264, 270, 270, 288, 288]}, "(ζ, ζ, 0)": {"ζ = 0": [0, 0, 0, 55, 55, 67, 70, 79, 79, 130, 130, 140, 203, 216, 216, 252, 253, 260, 260, 273, 273, 284, 285, 290], "ζ = 1/8*": [20, 23, 39, 53, 57, 66, 67, 79, 80, 129, 130, 139, 209, 216, 221, 246, 256, 258, 261, 269, 278, 285, 287, 291], "ζ = 1/4*": [33, 39, 48, 54, 61, 63, 69, 80, 84, 126, 130, 137, 218, 226, 231, 240, 249, 251, 264, 273, 274, 288, 288, 293], "ζ = 3/8*": [37, 37, 49, 50, 54, 59, 70, 79, 103, 123, 131, 134, 224, 236, 239, 241, 244, 245, 258, 259, 277, 288, 288, 294], "ζ = 1/2": [36, 36, 43, 43, 55, 55, 76, 76, 116, 116, 132, 132, 233, 233, 242, 242, 245, 245, 252, 252, 279, 279, 293, 293]}, "(0, 0, ζ)": {"ζ = 0": [0, 0, 0, 55, 55, 67, 70, 79, 79, 130, 130, 140, 203, 216, 216, 252, 253, 260, 260, 273, 273, 284, 285, 290], "ζ = 1/4*": [14, 14, 27, 54, 54, 68, 69, 78, 78, 131, 131, 138, 207, 218, 218, 254, 255, 259, 259, 272, 272, 278, 283, 294], "ζ = 1/2*": [26, 26, 46, 53, 53, 65, 75, 75, 75, 131, 134, 134, 218, 225, 225, 257, 258, 258, 262, 269, 269, 269, 282, 297], "ζ = 3/4*": [35, 35, 52, 52, 53, 61, 72, 72, 90, 121, 136, 136, 230, 233, 233, 253, 256, 256, 266, 266, 267, 270, 281, 294], "ζ = 1": [38, 38, 51, 51, 57, 57, 70, 70, 107, 107, 137, 137, 237, 237, 242, 242, 254, 254, 264, 264, 270, 270, 288, 288]}}, "density_of_states": {"bin_width_cm-1": 20, "percent_of_modes": [0, 5, 14, 14, 2, 3, 11, 0, 0, 0, 1, 11, 14, 12, 11]}, "mean_frequency_cm-1": 168, "mean_frequency_by_element_cm-1": {"Tl": 75, "Cu": 115, "S": 241}, "debye_temperature_of_the_mean_frequency_K": 323, "widest_gap_cm-1": 63, "branch_groups": [{"branches": 12, "range_cm-1": [0, 140], "kinetic_energy_percent": {"Tl": 46, "Cu": 45}}, {"branches": 12, "range_cm-1": [203, 297], "kinetic_energy_percent": {"S": 91}}], "zero_point_energy_meV_per_atom": 31.3, "vibrational_free_energy_meV_per_atom": {"50 K": 30, "100 K": 25, "200 K": 2, "298 K": -30, "600 K": -174, "1000 K": -423}, "vibrational_entropy_J_per_K_mol_atoms": {"50 K": 6.2, "100 K": 14.5, "200 K": 27.6, "298 K": 36.6, "600 K": 53.4, "1000 K": 66.0}, "isochoric_heat_capacity_J_per_K_mol_atoms": {"50 K": 8.8, "100 K": 15.5, "200 K": 21.5, "298 K": 23.3, "600 K": 24.5, "1000 K": 24.8}, "isochoric_specific_heat_at_298_K_J_per_g_K": 0.28, "mean_on_site_force_constant_N_per_m": {"Tl": 109, "Cu": 61, "S": 117}, "rms_displacement_along_one_axis_at_298_K_Å": {"Tl": 0.118, "Cu": 0.128, "S": 0.106}, "rms_displacement_along_one_axis_at_0_K_Å": {"Tl": 0.039, "Cu": 0.053, "S": 0.052}, "rms_displacement_by_axis_at_298_K_Å": {"Tl": {"c": 0.121, "perpendicular to c": 0.117}, "Cu": {"c": 0.125, "perpendicular to c": 0.129}, "S": {"c": 0.107, "perpendicular to c": 0.106}}}, "measured": ["Measured: standard entropy 172.7 J/(mol K), or 43.17 J/(K·mol of atoms) (298 K, EMF).", "Measured: standard entropy 172.7 J/(mol K) (298 K, EMF)."], "ground_state": {"method": "r²SCAN", "program": "dft", "energy_above_hull_meV_per_atom": 1, "magnetic_order": "none"}, "notes_on_the_results": {"notes": ["The zone's boundary is listed only where a wave doubles the cell. The softest mode there has 85% of its kinetic energy on Tl and 10% on S. Tl moves furthest.", "It's calculated as a metal, without LO–TO splitting, so if the real crystal has a gap, the top of each band of modes may be too low."]}, "run_times": {"this_property": ["r²SCAN single point (8 atoms, 600 k-points): 34 s on 4 vCPUs (Intel Xeon).", "r²SCAN single point, 31 runs: from 16 s (8 atoms, 600 k-points) to 79 s (16 atoms, 300 k-points) on 16 vCPUs, summing to 26 min.", "phonopy, phonon spectrum and thermal properties from given force constants (8 atoms): 2 s on 4 vCPUs (AMD EPYC).", "phonopy, phonon density of states from given force constants (8 atoms): 2 s on 4 vCPUs (AMD EPYC).", "phonopy, phonon dispersion from given force constants (8 atoms): 2 s on 4 vCPUs (AMD EPYC).", "Together these used 7.0 vCPU-hours."]}}